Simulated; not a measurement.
{"material": "Pm-3m HoTl(111) on Fm-3m Rh(111)", "family": "joints between two conductors", "design": {"substrate": "Rh", "film": "HoTl", "fit": 1}, "method": "One abrupt interface between two stoichiometric slabs in vacuum, at 0 K, with the film strained to the substrate. Indices are on the axes of each space group's standard setting. Each crystal was relaxed beforehand in r²SCAN+rVV10 in VASP. The learned potential PET-MAD ranked its faces and endings, and with D3 chose the arrangement, and but for magnetic metals and some other magnets set the film's thinning and inner displacements and each slab's far face, which DFT holds as they are. r²SCAN+rVV10 in our DFT code (PAW, 480 eV, dipole correction) relaxed up to 6 Å on each side of the interface, and the same atoms of each slab alone, for up to three pairs of endings. The values are those of the pair with the highest work of separation less the cost of its two cuts, which is the potential's less what the bare slabs gain in DFT.", "check_against_measurements": {"summary": "The works were compared with published values for 30 pairs. The 6 pairs of solid elements, whose values rest on estimated surface energies, were 0.27 J/m² off (root mean square), but the 24 of a metal on a carbide, nitride or boride, mostly measured as liquid drops and then raised by 28% (the median by which the solid metals' calculated surface energies exceed their liquids' measured surface tensions), were 1.3 J/m² too high on average, and their differences hardly beat predicting none (1.15 against 1.26 J/m²). The work functions of 41 faces, nearly all of elements, were 0.31 eV off, and 0.11 eV too low on average. Works between other compounds, and the distance, are unchecked. About a fifth of the library was added after this comparison: most of its magnets, ordered alloys and semimetals, every crystal of over 24 atoms, and those with Pr, Nd or a noble gas.", "properties": {"work of separation": {"bar": "missed, with an error in a change of 1.18 J/m², against a bar of 0.45 and 1.44 for predicting no change", "least_change_taken_as_resolved": "1.45 J/m²"}, "contact potential": {"bar": "missed, with an error in a change of 0.41 eV, against a bar of 0.30 and 0.82 for predicting no change", "least_change_taken_as_resolved": "0.45 eV"}}}, "known_limit": "Where our DFT code holds a lanthanide's 4f shell in the core, it uses pslibrary's PAW files with an added f projector. That projector was set by agreement with VASP, so a repeat in VASP isn't wholly independent.", "warnings": ["The 4f electrons of Ho are held in the core, as for a trivalent atom, by pslibrary's PAW files with an added f projector that was set by agreement with VASP.", "Nothing tests how far the two crystals would react in time, or whether this interface could be grown. Other faces, endings or oxygen contents can give very different values."], "substrate": {"formula": "Rh", "space_group": "Fm-3m", "lattice_lengths_A": [3.795, 3.795, 3.795], "face": "(111)", "cells_in_the_ending": 1, "outer_planes_before_relaxing": "Rh, Rh at 2.2 Å", "bare_work_function_eV": 5.22}, "film": {"formula": "HoTl", "space_group": "Pm-3m", "lattice_lengths_A": [3.731, 3.731, 3.731], "face": "(111)", "cells_in_the_ending": 1, "outer_planes_before_relaxing": "Ho, Tl at 1.1 Å, Ho at 2.2 Å", "on_the_relaxed_bare_face": "each element's outermost atom lies at a depth of 0.0 Å for Ho and 0.4 Å for Tl", "note": "The lattice lengths are the unstrained crystal's, and the bare levels the strained film's.", "bare_work_function_eV": 3.03}, "fit": "1 cell of HoTl(111) on 4 of Rh(111), with [1-10] along [10-1], in 24.9 Å² and 36 atoms; the film is strained by +1.7% and +1.7% in the plane and −1.0% along its normal", "values": {"work_of_separation_J_per_m2": 3.87, "shortest_distance_across_A": 2.6, "contact_potential_eV": -2.2}, "standard_errors": {}, "definitions": {"work_of_separation_J_per_m2": "The energy to part the interface into two relaxed slabs, with the film still strained.", "shortest_distance_across_A": "The shortest distance between an atom of the substrate and one of the film.", "contact_potential_eV": "The film's work function less the substrate's, on the bare faces that join."}, "search": ["the learned potential PET-MAD, with D3's dispersion, relaxed 32 placings of 2 pairs of endings, and has a work of separation of 3.39 J/m² for this one", "HoTl ends, before relaxing and in one cell of its face, in Ho, Tl at 1.1 Å, Ho at 2.2 Å", "the potential has no spin, and was given Y in place of Ho"], "other_endings": ["in the same DFT with HoTl ending in Tl, Ho at 1.1 Å, Tl at 2.2 Å, which ranks 0.42 J/m² behind: contact potential −1.10 eV and work of separation 3.44 J/m², with a bare work function of 4.13 eV for HoTl and Tl–Rh nearest across (its joined cell's furthest atom, of Ho, moved 0.68 Å)"], "bonding": "shortest distance across 2.60 Å (Ho–Rh, the film's atom first); contacts within 1.17 times their covalent radii and 0.7 Å of both atoms' shortest: Ho–Rh 28.1 per nm² at 2.60–3.28 Å, Tl–Rh 12.0 per nm² at 2.87 Å", "structure": {"cell_A": [[5.366, 0.0, 0.0], [-2.683, 4.647, 0.0], [0.0, 0.0, 38.4]], "symbols": "Rh Rh Rh Rh Rh Rh Rh Rh Rh Rh Rh Rh Rh Rh Rh Rh Rh Rh Rh Rh Rh Rh Rh Rh Tl Ho Tl Ho Tl Ho Tl Ho Tl Ho Tl Ho", "substrate_atoms": 24, "positions_from_the_learned_potential_A": [[1.34, 0.77, 7.09], [0.0, 1.55, 9.23], [0.01, 0.0, 11.4], [1.35, 0.78, 13.59], [0.01, 1.53, 15.76], [0.01, 0.0, 18.64], [0.0, 3.1, 7.09], [-1.34, 3.87, 9.23], [-1.34, 2.33, 11.4], [0.01, 3.1, 13.59], [-1.36, 3.89, 15.76], [-1.3, 2.34, 17.9], [4.03, 0.77, 7.09], [2.68, 1.55, 9.23], [2.69, 0.0, 11.4], [4.03, 0.78, 13.59], [2.69, 1.55, 15.76], [0.01, 4.62, 17.9], [2.69, 3.1, 7.09], [1.34, 3.87, 9.23], [1.35, 2.33, 11.4], [2.69, 3.1, 13.59], [1.37, 3.89, 15.76], [1.32, 2.35, 17.9], [0.0, 0.01, 31.31], [0.0, 3.1, 30.36], [2.68, 1.55, 29.49], [2.68, 4.65, 28.18], [-0.0, 3.1, 27.12], [2.68, 1.55, 26.05], [5.36, 0.0, 24.98], [-0.01, 3.09, 23.63], [2.67, 1.55, 23.02], [5.36, 0.0, 21.38], [-0.01, 3.1, 20.37], [2.68, 1.55, 20.0]], "relaxed_positions_A": [[1.34, 0.77, 7.09], [0.0, 1.55, 9.23], [0.01, 0.0, 11.4], [1.35, 0.78, 13.58], [0.01, 1.52, 15.77], [0.0, 0.0, 18.94], [0.0, 3.1, 7.09], [-1.34, 3.87, 9.23], [-1.34, 2.33, 11.4], [0.01, 3.1, 13.59], [-1.36, 3.89, 15.77], [-1.31, 2.35, 17.89], [4.03, 0.77, 7.09], [2.68, 1.55, 9.23], [2.69, 0.0, 11.4], [4.02, 0.78, 13.59], [2.69, 1.55, 15.77], [-0.0, 4.62, 17.89], [2.69, 3.1, 7.09], [1.34, 3.87, 9.23], [1.35, 2.33, 11.4], [2.69, 3.1, 13.58], [1.38, 3.89, 15.77], [1.31, 2.35, 17.9], [0.03, -0.0, 31.33], [0.02, 3.09, 30.38], [2.7, 1.54, 29.52], [2.7, 4.64, 28.21], [0.02, 3.09, 27.15], [2.7, 1.54, 26.07], [5.39, -0.01, 25.01], [0.01, 3.09, 23.68], [2.68, 1.55, 23.01], [5.36, 0.0, 21.54], [-0.0, 3.1, 20.33], [2.68, 1.55, 19.99]], "largest_force_eV_per_A": 0.028}, "run_times": ["structure search with the learned potential PET-MAD and D3 (36 atoms): 88 s on 16 vCPUs (Intel Xeon).", "r²SCAN+rVV10 relaxation of a slab in our DFT code, 5 runs (12 to 36 atoms): 16 to 116 s each on 16 vCPUs (AMD EPYC, Intel Xeon).", "r²SCAN+rVV10 single point of a slab in our DFT code, 5 runs (12 to 36 atoms): 20 to 173 s each on 16 vCPUs (AMD EPYC, Intel Xeon)."]}